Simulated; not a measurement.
{"formula": "Ba2Bi2O5", "space_group": "P2_1/c", "property": "band gap", "method": {"name": "HSE06, without phonons or spin–orbit coupling, but for the values that name the coupling", "program": "dft", "known_error": "In our tests on 150 semiconductors to which it gave 1 to 4 eV, HSE06 missed the measured gap by 0.3 eV on average, and was up to about 1 eV too narrow in ionic ones."}, "notes": ["The change that spin–orbit coupling makes to the gap is from HSE06 made self-consistent with it.", "In our tests on 16 gaps under 4 eV, HSE06 with the coupling was 0.2 eV narrower than measured on average, and it can be 1 eV narrower in an ionic crystal.", "Coordinates of k are in the reciprocal axes of the conventional cell."], "values": {"band_gap_eV": 2.93, "gap_type": "indirect", "valence_top_at": "Γ", "conduction_bottom_at": "zone-boundary point k = (0.5, 0, 0)", "least_direct_gap_eV": 3.0, "least_direct_gap_at": "zone-boundary point k = (0.5, 0, 0)", "band_gap_with_spin_orbit_eV": 2.81, "least_direct_gap_with_spin_orbit_eV": 2.87}, "structure": {"cell": {"a": 7.415, "b": 7.545, "c": 6.166, "beta": 100.36}, "sites": [["Ba", "4e", 0.3662, 0.0758, 0.2245], ["Bi", "4e", 0.1295, 0.6199, 0.2298], ["O", "2a", 0, 0, 0], ["O", "4e", 0.3091, 0.7316, 0.961], ["O", "4e", 0.3139, 0.0875, 0.7569]], "relaxed_in": "r²SCAN", "starting_structure": "a calculated one from the Materials Project"}, "ground_state": {"method": "r²SCAN", "program": "dft", "energy_above_hull_meV_per_atom": 0, "band_gap_eV": 2.33, "band_gap_with_spin_orbit_eV": 2.21, "magnetic_order": "none"}, "run_times": {"this_property": ["HSE06 single point with band energies, 2 runs (18 atoms): 32 s (12 k-points, bands at 1 k-point) and 1.9 min (36 k-points, bands at 2 k-points) on 16 vCPUs.", "HSE06+SOC single point with band energies (18 atoms, 12 k-points, bands at 1 k-point): 2.6 min on 32 vCPUs (Intel Xeon).", "Together these used 2.1 vCPU-hours."]}}